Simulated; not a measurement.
{"formula": "HfCoAs", "space_group": "F-43m", "property": "relaxed structure and formation energy", "method": {"name": "r²SCAN", "program": "dft", "known_error": "On compounds other than oxides and halides in our tests, it missed measured formation enthalpies by 0.06 eV per atom and volumes by 1.6% on average. Its competing phases and elements may have used any of our builds. Put on one zero, their energies agreed within 0.13 meV per atom in nine of ten, but about one magnetic run in fifty ended in another state."}, "notes": ["A learned potential took the relaxation's first steps, and DFT finished it. No distortion of lower symmetry was looked for, except any that an order of spins or orbitals brings, so the crystal may be unstable against one.", "The values with spin–orbit coupling rest on a further run, with no atom moved. All the others leave it out.", "The hull is built from a list of measured and predicted phases of these elements, in the same method. Most of those were relaxed by a learned potential and then loosely by DFT, which in a few left the potential's cell as it was.", "In our tests the cohesive energies of 22 transition metals missed by 0.4 eV per atom on average, and a compound carries its elements' errors in proportion.", "r²SCAN puts the magnetic metals Cr, Fe and Co too low in energy beside many of their compounds, so one that has been made can seem unstable, most of all where that element is among its competing phases. In our tests, the formation energies of CoSb, Co₂P, Zr₂Co, HfCo₂, FeGe, FeSi and Cr₃Si lay about 0.1 to 0.2 eV per atom above measured ones, but those of Pt's alloys with Cr or Fe (CrPt₃, FePt, FePt₃ and Fe₃Pt) lay about as far below.", "The gap in r²SCAN is typically 20 to 30% too narrow, by our tests."], "values": {"formation_energy_eV_per_atom": -0.818, "energy_above_hull_meV_per_atom": 0, "cohesive_energy_eV_per_atom": 5.47, "band_gap_eV": 1.47, "gap_is_direct": false, "least_direct_gap_eV": 2.02, "density_g_per_cm3": 10.81, "volume_Å3_per_atom": 16.0, "magnetic_order": "none", "formation_energy_with_spin_orbit_eV_per_atom": -0.817, "band_gap_with_spin_orbit_eV": 1.47, "least_direct_gap_with_spin_orbit_eV": 1.99, "dimensions_of_bonding": 3, "is_polar": false, "nearest_neighbours_Å": {"Co–As": 2.5, "Hf–Co": 2.5}, "neighbours": {"Hf": "4 Co at 2.50 Å and 6 As at 2.88 Å", "Co": "4 As at 2.50 Å and 4 Hf at 2.50 Å [CoAs₄ tetrahedron]", "As": "4 Co at 2.50 Å and 6 Hf at 2.88 Å"}, "lowest_mixture_of_other_formulas": [{"formula": "HfAs", "space_group": "P6_3/mmc", "share_of_atoms": 0.667, "formation_energy_eV_per_atom": -1.151, "structure_is_from": "the Materials Project"}, {"formula": "Co", "share_of_atoms": 0.333}], "energy_above_that_mixture_meV_per_atom": -50}, "structure": {"cell": {"a": 5.769}, "sites": [["Hf", "4a", 0, 0, 0], ["Co", "4c", 0.25, 0.25, 0.25], ["As", "4b", 0.5, 0.5, 0.5]], "relaxed_in": "r²SCAN", "before_relaxation": {"source": "a calculated one from the Alexandria database", "space_group": "F-43m", "cell": {"a": 5.809}, "sites": [["Hf", "4a", 0, 0, 0], ["Co", "4c", 0.25, 0.25, 0.25], ["As", "4b", 0.5, 0.5, 0.5]]}}, "notes_on_the_results": {"notes": ["Through its 6 As, Hf shares faces with 4 Co, edges with 12 Hf, and corners with 6 Hf (Hf–As–Hf 180°) and 12 Co. Through its 4 As, Co shares faces with 4 Hf, and corners with 12 Hf and 12 Co (Co–As–Co 109°).", "The formation energy is relative to hcp Hf, ferromagnetic fcc Co (lower in r²SCAN than its usual form) and black As (not its usual form).", "Another structure of this formula, one from the Materials Project in space group Pnma, lies 46 meV per atom above the crystal.", "The relaxed crystal is itself among the listed phases, one from Alexandria.", "No moments survive from a start with parallel spins.", "The band gap is indirect, from L to X. The least direct gap lies at a point near k = (0.16, 0.05, 0.01). Here k is in the reciprocal axes of the conventional cell."]}, "run_times": {"relaxation_and_ground_state": ["The learned potential PET-OMat, first guess at the structure, which DFT may not use (3 atoms): 7 s on 4 vCPUs (Intel Xeon).", "r²SCAN single point, 3 runs (3 atoms): from 5 s (5×5×5 k-mesh) to 6 s (9×9×9 k-mesh) on 4 vCPUs (AMD EPYC), summing to 17 s.", "r²SCAN relaxation (3 atoms, 6×6×6 k-mesh, 4 steps): 7 s on 4 vCPUs (AMD EPYC).", "r²SCAN single point with band energies, 3 runs (3 atoms, 6×6×6 k-mesh): from 6 s (bands at 16 k-points) to 9 s (bands at 53 k-points) on 4 vCPUs (AMD EPYC), summing to 21 s.", "r²SCAN+SOC single point with band energies (3 atoms, 5×5×5 k-mesh, bands at 9 k-points): 7 s on 4 vCPUs (AMD EPYC).", "Together these used 3.9 vCPU-minutes."]}}